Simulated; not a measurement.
{"formula": "Ni2Pd4Pt3", "space_group": "C2/m", "property": "relaxed structure and formation energy", "method": {"name": "r²SCAN", "program": "dft", "known_error": "On magnetic metals in our tests, it missed measured formation enthalpies by 0.08 eV per atom and volumes by 2% on average. Its competing phases and elements may have used any of our builds. Put on one zero, their energies agreed within 0.13 meV per atom in nine of ten, but about one magnetic run in fifty ended in another state."}, "notes": ["A learned potential took the relaxation's first steps, and DFT finished it. No distortion of lower symmetry was looked for, except any that an order of spins or orbitals brings, so the crystal may be unstable against one.", "The values with spin–orbit coupling rest on a further run, with no atom moved and the spins started along c. All the others leave it out.", "The hull is built from a list of measured and predicted phases of these elements, in the same method. Most of those were relaxed by a learned potential and then loosely by DFT, which in a few left the potential's cell as it was.", "In our tests the cohesive energies of 22 transition metals missed by 0.4 eV per atom on average, and a compound carries its elements' errors in proportion.", "The states at the Fermi level are averaged over about 0.1 eV.", "A label such as Pd1 counts that element's sites, in the structure's order.", "The formation energy is relative to ferromagnetic fcc Ni, fcc Pd (ferromagnetic in r²SCAN, unlike the real metal; the moments lower that metal by about 10 meV per Pd atom) and fcc Pt.", "Our list of phases has no other structure of this formula, so none was compared.", "r²SCAN can give a metal moments that are too large, or that the real one lacks, and can choose the wrong order."], "structure": {"cell": {"a": 11.656, "b": 3.862, "c": 6.057, "beta": 109.11}, "sites": [["Ni", "4i", 0.3339, 0, 0.0017], ["Pd", "4i", 0.2215, 0, 0.3241], ["Pd", "4i", 0.4466, 0, 0.6713], ["Pt", "2a", 0, 0, 0], ["Pt", "4i", 0.118, 0, 0.6872]], "relaxed_in": "r²SCAN", "before_relaxation": {"source": "a calculated one from the Alexandria database", "space_group": "C2/m", "cell": {"a": 11.746, "b": 3.885, "c": 6.102, "beta": 108.78}, "sites": [["Ni", "4i", 0.3315, 0, 0.001], ["Pd", "4i", 0.2219, 0, 0.3219], ["Pd", "4i", 0.4452, 0, 0.6707], ["Pt", "2a", 0, 0, 0], ["Pt", "4i", 0.1159, 0, 0.6826]]}}, "values": {"formation_energy_eV_per_atom": -0.053, "energy_above_hull_meV_per_atom": 33, "cohesive_energy_eV_per_atom": 4.8, "band_gap_eV": 0.0, "states_at_fermi_level_per_eV_per_atom": 0.89, "unenhanced_sommerfeld_coefficient_mJ_per_K2_per_mol_of_atoms": 2.09, "density_g_per_cm3": 14.55, "volume_Å3_per_atom": 14.31, "magnetic_order": "ferromagnetic", "kind_of_order_is_decided_in_this_method": true, "net_moment_μB_per_formula_unit": 4.32, "formation_energy_with_spin_orbit_eV_per_atom": -0.049, "band_gap_with_spin_orbit_eV": 0.0, "states_at_fermi_level_with_spin_orbit_per_eV_per_atom": 0.96, "dimensions_of_bonding": 3, "is_polar": false, "nearest_neighbours_Å": {"Ni–Pt": 2.61, "Ni–Pd": 2.67, "Pd–Pt": 2.68, "Pt–Pt": 2.68}, "neighbours": {"Ni": "5 Pt (1 at 2.61, 2 at 2.63 and 2 at 2.74 Å), 5 Pd (1 at 2.67, 3 at 2.68 and 1 at 2.73 Å) and 2 Ni at 2.74 Å [cuboctahedron]", "Pd1": "4 Pt (1 at 2.68, 2 at 2.70 and 1 at 2.83 Å), 3 Ni at 2.68 Å and 5 Pd (2 at 2.76, 1 at 2.77 and 2 at 2.79 Å) [cuboctahedron]", "Pd2": "2 Ni at 2.67 and 2.73 Å, 6 Pt (2 at 2.70, 2 at 2.76 and 2 at 2.82 Å) and 4 Pd (1 at 2.75, 2 at 2.76 and 1 at 2.77 Å) [cuboctahedron]", "Pt1": "2 Pt at 2.68 Å, 6 Pd (2 at 2.68 and 4 at 2.70 Å) and 4 Ni at 2.74 Å [cuboctahedron]", "Pt2": "3 Ni (1 at 2.61 and 2 at 2.63 Å), 2 Pt at 2.68 and 2.94 Å and 7 Pd at 2.70 to 2.83 Å [cuboctahedron]"}, "lowest_mixture_of_other_formulas": [{"formula": "NiPd2Pt2", "space_group": "I4/mmm", "share_of_atoms": 0.556, "formation_energy_eV_per_atom": -0.096, "structure_is_by_analogy": true}, {"formula": "NiPd2Pt", "space_group": "P4mm", "share_of_atoms": 0.444, "formation_energy_eV_per_atom": -0.073, "structure_is_by_analogy": true}], "energy_above_that_mixture_meV_per_atom": 33}, "run_times": {"relaxation_and_ground_state": ["The learned potential PET-OMat, first guess at the structure, which DFT may not use (9 atoms): 7 s on 4 vCPUs (Intel Xeon).", "r²SCAN single point, 2 runs (9 atoms): 14 s (72 k-points, spin-polarised) and 15 s (360 k-points, light settings) on 4 vCPUs (AMD EPYC).", "r²SCAN single point, 21 runs (spin-polarised): from 15 s (9 atoms, 360 k-points, light settings) to 2.3 min (36 atoms, 120 k-points, light settings) on 16 vCPUs, summing to 13 min.", "r²SCAN relaxation, 2 runs (spin-polarised): 25 s (9 atoms, 288 k-points, 5 steps) and 62 s (18 atoms, 432 k-points, 4 steps) on 16 vCPUs (AMD EPYC).", "r²SCAN single point with band energies (9 atoms, 864 k-points, bands at 465 k-points, spin-polarised): 69 s on 16 vCPUs (AMD EPYC).", "r²SCAN single point with density of states (9 atoms, 240 k-points, 1,920-point k-mesh for the density of states, spin-polarised): 28 s on 16 vCPUs (AMD EPYC).", "r²SCAN+SOC single point with density of states (9 atoms, 240 k-points, 1,920-point k-mesh for the density of states): 97 s on 16 vCPUs (AMD EPYC).", "Together these used 4.8 vCPU-hours."]}}